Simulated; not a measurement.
{"formula": "YSc3C2Se2", "space_group": "P3m1", "property": "Bader charges", "method": {"name": "r²SCAN, with Bader's analysis of the density", "program": "our DFT code", "known_error": "In our tests on over 100 crystals, our DFT code's and VASP's mean charges of an element differed by 0.01 e in the median, and by about 0.3 e at most, in perchlorates, where our DFT code's match a calculation with all the electrons."}, "notes": ["A Bader charge is not an oxidation state: in a salt it's usually smaller, and in an alloy it also counts how the atoms share the space.", "Our own script averages the atoms' charges, and gives any maximum of the density on a bond between two like atoms of a non-metal or metalloid to those atoms.", "Electrons between the atoms, as in an electride, count as an atom's unless the density has a maximum there."], "caution": "The crystal's structure or ground state is in some doubt; see the notes after the results.", "values": {"mean_charges_e": {"Y": 1.82, "Sc": 1.76, "C": -2.21, "Se": -1.34}, "mean_basin_volumes_Å3": {"Y": 14.0, "Sc": 10.2, "C": 19.6, "Se": 27.4}}, "structure": {"cell": {"a": 3.576, "c": 12.533}, "sites": [["Y", "1a", 0, 0, 0], ["Sc", "1a", 0, 0, 0.3099], ["Sc", "1b", "1/3", "2/3", 0.5009], ["Sc", "1b", "1/3", "2/3", 0.7957], ["C", "1c", "2/3", "1/3", 0.4058], ["C", "1c", "2/3", "1/3", 0.8923], ["Se", "1a", 0, 0, 0.6487], ["Se", "1b", "1/3", "2/3", 0.1636]], "relaxed_in": "r²SCAN", "starting_structure": "a calculated one from the Open Quantum Materials Database"}, "ground_state": {"method": "r²SCAN", "program": "our DFT code", "energy_above_hull_meV_per_atom": 28, "magnetic_order": "none"}, "notes_on_the_results": {"notes": ["The remaining notes are on the crystal's structure and ground state.", "The ground state's bands, in r²SCAN, touch or overlap only slightly, and that functional can close a real gap."]}, "run_times": {"this_property": ["Our DFT code, r²SCAN single point with Bader charges (8 atoms, 784 k-points): 30 s on 4 vCPUs (AMD EPYC)."]}}